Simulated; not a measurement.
{"material": "amorphous SiO₂/largely crystalline HfO₂ with an oxide layer of 75% Sn and 25% Ag", "family": "dipole layers between amorphous silica and largely crystalline hafnia", "design": {"dopant": "Sn", "codopant": "Ag", "share": 25}, "added_cations_1e14_per_cm2": {"Ag": 1.81, "Sn": 5.44}, "method": "Learned potentials made this structure. NEP89 quenched the two films, and PET-MAD relaxed them, and then, with every mass set to 25 u, melted the middle of the stack at 5000 K, held it at 3200 K for 4.5 ps, cooled it to 1400 K in 9 ps and then to 100 K, and relaxed it. r²SCAN at 500 eV (PAW, Γ point, dipole correction) then relaxed it for up to 12 steps, towards 0.12 eV/Å. Atoms tagged 0 stayed where the potentials put them, and those tagged 2 moved as one body. The undoped stacks' and crystalline oxides' values were calculated beforehand in the DFT code, with the same PAW files. A threshold shift is the vacuum step of a blank, which is the same stack with a layer of HfO₂, less this stack's.", "check_against_measurements": "This method missed its check: for six elements, differences between mean shifts were 0.32 V off, where 0.25 was allowed and predicting no change gives 0.44. That supports a large change's direction, and not its size. The other quantities are unchecked. No measured shift was compared for Ag. No measured shift was compared for Sn.", "limits": "There is no silicon channel, gate metal or fixed charge, and the layer was put at the interface by hand. The potentials have no explicit long-range electrostatics. PET-MAD's energies favour large dipoles more than r²SCAN's do, so it probably exaggerates differences between layers. The slab's free faces can set its gap. The melt's height is fixed by an assumed volume for each oxide, which the added thickness mostly repeats.", "note": "This is one small glass. Its step scatters from glass to glass by 0.6 to 1.2 V, depending on the layer, so only the mean of many is a prediction. A state's shares are as the DFT code divides it among the atoms, and another division would give other shares.", "zero_of_the_shifts": "The blank only adds HfO₂ to HfO₂, which should shift nothing, yet its vacuum step lies 0.26 ± 0.05 V from that of the stack with no layer, for an unknown cause. So the zero of these shifts is unsure by about that much, and those from the blank were mostly more negative than the measured ones. This layer's mean shift is negative from the blank and positive from the stack with no layer, so the calculation doesn't show which way it moves a threshold.", "threshold_shift_of_all_cells_V": {"mean": -0.268, "standard_error": 0.071, "cells": 116, "mean_from_the_stack_with_no_layer": 0.018}, "r2SCAN": {"vacuum_step_hafnia_less_silica_eV": -1.798, "slab_gap_eV": 1.595, "highest_filled_state_shares": {"Si": 0.0, "O": 0.44, "Hf": 0.02, "Ag": 0.53, "Sn": 0.01}, "lowest_empty_state_shares": {"Si": 0.01, "O": 0.54, "Hf": 0.06, "Ag": 0.0, "Sn": 0.4}, "threshold_shift_V": 0.325, "largest_force_left_eV_per_angstrom": 0.139, "dopants": {"Ag": {"effective_coordination_number": 4.24, "oxygen_bond_angstrom": 2.418, "share_of_its_oxygens_on_Si": 0.22, "share_of_its_oxygens_on_Hf": 0.78}, "Sn": {"effective_coordination_number": 4.63, "oxygen_bond_angstrom": 2.014, "share_of_its_oxygens_on_Si": 0.64, "share_of_its_oxygens_on_Hf": 0.4}}, "Si_O_Si_bridges": 39, "oxygens_on_one_Si": 18, "O_O_bonds": 0}, "structure_from_the_learned_potentials": {"cell_angstrom": [10.5, 10.5, 29.0], "elements": "Si Si O O O O O Si O O Si O O O Si O O O Si O O Si Si O O O O Si O O O O Si O Si O Si O Si O O O O O Si O Si Si Si O O Si Si O O O O O O Si O O O O O Si O Si Si O Si O O O O Hf O Hf Hf Hf O O O O O O Hf Hf Hf O O O Hf Hf Hf O O O O O Hf O O O O Hf Hf O O Hf O Hf O O O Hf Hf O O O Hf Hf O O Hf O Hf Hf O Hf O Hf O O O O O O O O O O O O Ag O O O Sn O Sn Sn O O O O Ag O O Sn O Sn Sn O O", "tags": "000111010100000011001001000110110001111011011111100000000101101100010110222122122112112112122112112122221111222212121212121111222122111111112222111111111111111111111", "positions_angstrom": [[7.484, 8.54, 6.109], [7.099, 0.85, 6.098], [1.597, 6.34, 5.767], [4.307, 1.474, 9.829], [3.229, 4.338, 17.308], [8.223, 9.879, 11.418], [4.735, 9.194, 8.776], [10.476, 9.534, 13.151], [6.748, 2.186, 5.231], [8.26, 1.96, 10.353], [2.865, 2.581, 6.234], [6.34, 3.605, 7.342], [8.898, 7.745, 6.156], [1.711, 3.65, 5.797], [1.023, 4.974, 6.408], [5.766, 0.5, 6.998], [8.484, 5.648, 16.374], [4.229, 5.757, 10.249], [5.43, 6.338, 5.873], [4.28, 2.982, 5.594], [6.056, 6.084, 11.997], [6.027, 9.98, 8.248], [9.657, 0.68, 7.928], [9.624, 4.517, 9.558], [5.428, 6.012, 7.488], [2.886, 7.628, 7.724], [1.308, 4.886, 8.01], [10.337, 3.658, 12.98], [1.205, 6.243, 10.301], [9.919, 5.189, 6.217], [6.689, 0.238, 9.467], [8.373, 6.485, 13.208], [6.574, 5.019, 8.125], [10.076, 2.051, 8.722], [5.82, 3.424, 5.801], [10.227, 2.961, 11.504], [5.794, 1.649, 14.419], [1.114, 2.894, 13.637], [9.774, 6.615, 12.409], [6.456, 7.503, 5.443], [1.699, 1.016, 9.815], [9.376, 6.795, 10.831], [7.07, 8.876, 7.657], [0.054, 7.878, 13.087], [5.482, 4.962, 10.959], [6.537, 4.814, 9.702], [6.752, 6.522, 13.396], [1.892, 10.359, 10.941], [8.144, 0.32, 10.155], [3.097, 2.569, 7.834], [2.08, 8.963, 5.638], [1.762, 10.338, 6.468], [2.645, 7.499, 6.119], [8.332, 1.097, 7.118], [2.472, 10.2, 7.912], [7.482, 9.965, 5.298], [10.321, 6.966, 8.167], [2.514, 9.037, 10.15], [4.007, 6.961, 5.43], [10.236, 6.081, 9.636], [4.302, 1.815, 13.723], [2.395, 1.121, 5.713], [9.258, 10.184, 9.116], [2.477, 3.368, 10.242], [0.201, 0.15, 6.798], [9.241, 6.435, 7.046], [7.943, 5.784, 7.738], [9.563, 2.92, 10.02], [3.154, 8.936, 8.646], [5.445, 10.108, 11.959], [2.878, 2.059, 9.39], [5.884, 4.93, 5.145], [5.629, 4.14, 21.838], [5.631, 7.641, 21.832], [8.157, 0.647, 22.033], [0.411, 7.731, 19.602], [8.154, 7.645, 22.03], [4.373, 0.641, 23.416], [5.518, 0.671, 19.678], [9.622, 4.143, 23.428], [2.903, 7.638, 22.023], [9.071, 3.501, 13.992], [4.67, 7.284, 15.856], [0.382, 0.654, 21.834], [9.027, 9.888, 13.823], [8.876, 4.361, 19.033], [4.374, 4.139, 23.421], [8.178, 2.286, 18.69], [2.954, 9.281, 18.402], [5.662, 2.393, 23.796], [9.609, 2.193, 20.07], [0.378, 4.141, 21.845], [9.623, 7.644, 23.416], [7.844, 5.919, 18.264], [0.29, 3.924, 19.679], [3.223, 2.387, 23.85], [9.192, 7.411, 18.576], [1.867, 0.477, 18.199], [0.414, 9.396, 23.779], [6.789, 2.305, 20.197], [1.791, 9.392, 22.311], [0.38, 7.64, 21.834], [2.907, 0.644, 22.025], [3.224, 9.389, 23.837], [6.159, 2.804, 15.44], [0.427, 0.633, 19.655], [5.568, 7.744, 19.774], [6.96, 0.614, 18.294], [8.473, 5.899, 23.849], [9.626, 0.645, 23.419], [5.633, 0.651, 21.836], [1.787, 2.391, 22.324], [2.704, 1.708, 15.886], [5.662, 9.392, 23.783], [2.823, 0.594, 12.079], [7.039, 5.893, 22.321], [2.69, 2.449, 17.676], [8.154, 4.144, 22.042], [0.478, 10.002, 11.648], [3.224, 5.894, 23.847], [8.173, 9.38, 18.426], [7.041, 9.396, 22.32], [1.655, 2.435, 20.2], [6.752, 1.6, 13.075], [2.25, 1.344, 14.0], [6.501, 8.094, 13.892], [4.371, 7.638, 23.411], [1.786, 5.888, 22.324], [8.475, 9.394, 23.848], [4.443, 5.864, 17.184], [0.413, 5.896, 23.795], [7.038, 2.395, 22.326], [1.67, 9.369, 20.222], [0.712, 3.036, 17.847], [6.915, 9.356, 20.162], [4.344, 9.475, 19.912], [6.796, 6.113, 20.169], [1.072, 5.804, 20.053], [4.013, 7.012, 18.755], [4.243, 1.914, 18.872], [8.475, 2.394, 23.855], [5.662, 5.892, 23.788], [0.414, 2.391, 23.798], [2.903, 4.14, 22.038], [9.093, 7.67, 15.405], [1.09, 10.216, 14.132], [9.708, 9.49, 19.808], [7.821, 9.221, 16.418], [10.166, 1.729, 16.226], [5.996, 0.055, 14.86], [2.566, 5.15, 9.518], [5.867, 8.856, 16.041], [8.467, 2.842, 16.744], [0.101, 5.255, 12.733], [6.39, 5.419, 14.509], [6.64, 7.773, 18.064], [5.106, 4.037, 19.616], [6.116, 4.968, 17.666], [4.498, 9.705, 17.229], [7.109, 9.958, 13.052], [5.191, 3.53, 11.604], [7.691, 4.126, 15.332], [4.936, 1.497, 11.708], [9.49, 0.685, 18.018], [1.515, 7.992, 18.005]]}, "structure_after_r2SCAN": {"cell_angstrom": [10.5, 10.5, 29.0], "elements": "Si Si O O O O O Si O O Si O O O Si O O O Si O O Si Si O O O O Si O O O O Si O Si O Si O Si O O O O O Si O Si Si Si O O Si Si O O O O O O Si O O O O O Si O Si Si O Si O O O O Hf O Hf Hf Hf O O O O O O Hf Hf Hf O O O Hf Hf Hf O O O O O Hf O O O O Hf Hf O O Hf O Hf O O O Hf Hf O O O Hf Hf O O Hf O Hf Hf O Hf O Hf O O O O O O O O O O O O Ag O O O Sn O Sn Sn O O O O Ag O O Sn O Sn Sn O O", "tags": "000111010100000011001001000110110001111011011111100000000101101100010110222122122112112112122112112122221111222212121212121111222122111111112222111111111111111111111", "positions_angstrom": [[7.484, 8.54, 6.109], [7.099, 0.85, 6.098], [1.597, 6.34, 5.767], [4.32, 1.434, 9.834], [3.577, 3.876, 17.351], [8.206, 9.771, 11.351], [4.735, 9.194, 8.776], [10.464, 9.54, 13.168], [6.748, 2.186, 5.231], [8.333, 1.924, 10.433], [2.865, 2.581, 6.234], [6.34, 3.605, 7.342], [8.898, 7.745, 6.156], [1.711, 3.65, 5.797], [1.023, 4.974, 6.408], [5.766, 0.5, 6.998], [8.783, 5.248, 16.359], [4.244, 5.712, 10.307], [5.43, 6.338, 5.873], [4.28, 2.982, 5.594], [6.13, 5.948, 12.016], [6.027, 9.98, 8.248], [9.657, 0.68, 7.928], [9.626, 4.519, 9.585], [5.428, 6.012, 7.488], [2.886, 7.628, 7.724], [1.308, 4.886, 8.01], [10.496, 3.637, 12.892], [1.263, 6.219, 10.281], [9.919, 5.189, 6.217], [6.698, 0.261, 9.469], [8.49, 6.416, 13.182], [6.574, 5.019, 8.125], [10.076, 2.051, 8.722], [5.82, 3.424, 5.801], [10.404, 2.943, 11.434], [5.92, 1.464, 14.468], [1.276, 2.901, 13.609], [9.891, 6.602, 12.393], [6.456, 7.503, 5.443], [1.717, 1.024, 9.842], [9.47, 6.812, 10.838], [7.07, 8.876, 7.657], [0.12, 7.881, 13.13], [5.495, 4.879, 10.962], [6.527, 4.741, 9.696], [6.88, 6.339, 13.384], [1.905, 10.343, 10.929], [8.164, 0.299, 10.146], [3.097, 2.569, 7.834], [2.08, 8.963, 5.638], [1.762, 10.338, 6.468], [2.645, 7.499, 6.119], [8.332, 1.097, 7.118], [2.472, 10.2, 7.912], [7.482, 9.965, 5.298], [10.321, 6.966, 8.167], [2.515, 9.025, 10.154], [4.007, 6.961, 5.43], [10.287, 6.07, 9.619], [4.354, 1.662, 13.992], [2.395, 1.121, 5.713], [9.278, 10.176, 9.113], [2.534, 3.373, 10.242], [0.201, 0.15, 6.798], [9.241, 6.435, 7.046], [7.943, 5.784, 7.738], [9.604, 2.914, 10.017], [3.154, 8.936, 8.646], [5.412, 10.033, 12.009], [2.905, 2.058, 9.39], [5.884, 4.93, 5.145], [5.995, 3.768, 21.816], [5.997, 7.268, 21.81], [8.523, 0.274, 22.01], [0.713, 7.362, 19.554], [8.52, 7.272, 22.007], [4.739, 0.268, 23.393], [5.939, 0.278, 19.688], [9.988, 3.77, 23.405], [3.269, 7.265, 22.0], [9.216, 3.354, 13.838], [4.916, 6.915, 15.837], [0.748, 0.281, 21.812], [9.006, 9.874, 13.774], [9.111, 3.943, 18.987], [4.74, 3.766, 23.399], [8.536, 1.915, 18.632], [3.29, 8.874, 18.335], [6.028, 2.02, 23.773], [9.949, 1.77, 20.003], [0.744, 3.768, 21.822], [9.989, 7.271, 23.394], [8.113, 5.55, 18.237], [0.501, 3.631, 19.725], [3.589, 2.014, 23.828], [9.499, 7.001, 18.535], [2.245, 0.136, 18.219], [0.78, 9.022, 23.756], [7.19, 1.927, 20.15], [2.157, 9.018, 22.289], [0.746, 7.267, 21.812], [3.273, 0.271, 22.003], [3.59, 9.016, 23.814], [6.431, 2.55, 15.523], [0.764, 0.192, 19.644], [5.876, 7.36, 19.776], [7.373, 0.233, 18.258], [8.839, 5.526, 23.827], [9.992, 0.272, 23.397], [5.999, 0.278, 21.814], [2.153, 2.018, 22.302], [2.169, 1.578, 15.993], [6.028, 9.019, 23.761], [2.86, 0.55, 12.092], [7.405, 5.52, 22.299], [2.962, 2.132, 18.026], [8.52, 3.771, 22.019], [0.514, 10.0, 11.689], [3.59, 5.521, 23.825], [8.415, 8.907, 18.32], [7.407, 9.022, 22.297], [2.042, 2.166, 20.026], [6.747, 1.522, 13.045], [2.339, 1.308, 13.915], [6.556, 7.919, 13.856], [4.737, 7.265, 23.389], [2.152, 5.515, 22.301], [8.841, 9.021, 23.825], [4.696, 5.495, 17.15], [0.779, 5.523, 23.773], [7.404, 2.022, 22.304], [1.986, 8.981, 20.188], [0.96, 2.926, 17.86], [7.246, 8.969, 20.125], [4.7, 9.123, 19.802], [7.131, 5.731, 20.141], [1.351, 5.45, 20.011], [4.311, 6.688, 18.705], [4.646, 1.521, 18.882], [8.841, 2.021, 23.833], [6.028, 5.519, 23.765], [0.78, 2.018, 23.776], [3.269, 3.767, 22.016], [9.393, 7.302, 15.393], [0.994, 10.329, 14.205], [9.998, 9.154, 19.647], [7.997, 8.818, 16.343], [10.736, 1.676, 16.432], [6.193, -0.129, 14.847], [2.613, 5.134, 9.472], [6.054, 8.544, 15.866], [8.922, 2.431, 16.522], [0.232, 5.247, 12.729], [6.636, 5.189, 14.485], [6.948, 7.39, 18.078], [5.479, 3.704, 19.613], [6.388, 4.64, 17.6], [4.687, 9.382, 17.038], [7.136, 9.832, 12.99], [5.193, 3.45, 11.644], [7.926, 3.856, 15.239], [5.032, 1.435, 11.678], [10.016, 0.42, 17.818], [1.792, 7.63, 17.958]]}, "run_times": ["melt and quench of 2 cells with the learned potential PET-MAD, 64 runs (165 atoms): 2,189 to 5,012 s each on 4 vCPUs (AMD EPYC, Intel Xeon).", "r²SCAN relaxation, 127 runs (165 atoms): 136 to 1,533 s each on 16 vCPUs (AMD EPYC, Intel Xeon).", "HSE06 single point, 4 runs (165 atoms): 758 to 1,166 s each on 16 vCPUs (Intel Xeon)."]}